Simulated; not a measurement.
{"formula": "SrCo2O4", "space_group": "P2_1/m", "property": "Bader charges", "method": {"name": "r²SCAN+U (U = 2.3 eV on Co), with Bader's analysis of the density", "program": "our DFT code", "known_error": "In our tests on over 100 crystals, our DFT code's and VASP's mean charges of an element differed by 0.01 e in the median, and by about 0.3 e at most, in perchlorates, where our DFT code's match a calculation with all the electrons."}, "notes": ["Sites are numbered by element in the order of the structure's list, and are given only where an element's atoms differ by 0.05 e or more.", "A Bader charge is not an oxidation state: in a salt it's usually smaller, and in an alloy it also counts how the atoms share the space.", "Our own script averages the atoms' charges, and gives any maximum of the density on a bond between two like atoms of a non-metal or metalloid to those atoms.", "The remaining notes are on the crystal's structure and ground state.", "In a compound of low-spin Fe, Co or Ni without moments, the gap in r²SCAN+U can be too wide as well as too narrow."], "caution": "The crystal's structure or ground state is in some doubt; see the notes after the results.", "values": {"mean_charges_e": {"Sr": 1.59, "Co": 1.5, "O": -1.15}, "charges_of_unlike_sites_e": {"O1": -1.24, "O2": -1.08, "O3": -1.23, "O4": -1.03}, "mean_basin_volumes_Å3": {"Sr": 16.4, "Co": 7.2, "O": 11.6}}, "structure": {"cell": {"a": 5.664, "b": 3.842, "c": 7.246, "beta": 101.3}, "sites": [["Sr", "2e", 0.2308, 0.25, 0.4257], ["Co", "2e", 0.3475, 0.25, 0.8832], ["Co", "2e", 0.8459, 0.25, 0.8917], ["O", "2e", 0.0442, 0.25, 0.7054], ["O", "2e", 0.1443, 0.25, 0.0677], ["O", "2e", 0.5578, 0.25, 0.7057], ["O", "2e", 0.64, 0.25, 0.0697]], "relaxed_in": "r²SCAN+U (U = 2.3 eV on Co)", "starting_structure": "a calculated one, made by putting other elements into a structure from the Materials Project or the Crystallography Open Database and relaxing it with the learned potential PET-OMat"}, "ground_state": {"method": "r²SCAN+U", "program": "our DFT code", "energy_above_hull_meV_per_atom": 53, "magnetic_order": "none"}, "notes_on_the_results": {"notes": ["The remaining notes are on the crystal's structure and ground state.", "The crystal lies 53 meV per atom above another structure of this formula, one built by analogy with a form of CaCo₂O₄, in space group Pmmn."]}, "run_times": {"this_property": ["Our DFT code, r²SCAN+U single point with Bader charges (14 atoms, 240 k-points): 39 s on 4 vCPUs (AMD EPYC)."]}}